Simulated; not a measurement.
{"formula": "Ga2O3", "space_group": "C2/m", "property": "point defect", "of": {"defect": "interstitial Si"}, "method": {"name": "DD-RSH-CAM supercell at one k-point, with the atoms relaxed from where r²SCAN left them after a search in PBEsol, and corrected for its size, with r²SCAN's changes of energy in a larger supercell of 160 atoms", "program": "VASP 6.6.1, with our DFT code for the band gap and the permittivities, and pydefect 0.10.1 for the correction", "known_error": "This sort of defect wasn't checked systematically, but donors' levels deeper than 0.1 eV were 0.4 eV from measured ones on average, and anion vacancies' 0.2 eV; those tests had no larger supercell and no relaxation in the hybrid. This method failed a later check on impurities of many sorts, though it would have passed without the cases in Ge. It missed 6 of 24 measured levels, and we allowed at most a fifth. With each missed one put at a band edge, it was off by 19% of the gap on average, and a guess of mid-gap by 28%. That leaves out 82 more, which it hadn't settled or hadn't been run for. Of the 17 in hosts other than Ge it missed 3, and was off by 14%, against that guess's 25%."}, "notes": ["Charges from +4 to 0 were calculated, in a supercell of 80 atoms whose images lie 9.5 Å apart. There, at one mean-value k-point, away from Γ, VASP relaxed 43 defect structures with PBEsol, and then, with r²SCAN, the best at each charge that the defect held. A relaxation stops, often at its first step in the second functional, once it is predicted to gain under 4 meV more in the first or 8 meV in the second, and that gain is counted. One that runs out of steps may have up to 50 meV left. The size correction (after Kumagai and Oba) uses a static permittivity of 10.0 to 12.4 by axis.", "Only its likeliest places were calculated, so a lower one may have been missed.", "The remaining notes are on the crystal's structure and ground state.", "The gap in r²SCAN is typically 20 to 30% too narrow, by our tests."], "caution": "Some of these results are doubtful; see the notes after them.", "structure": {"cell": {"a": 12.255, "b": 3.039, "c": 5.808, "beta": 103.81}, "sites": [["Ga", "4i", 0.0905, 0, 0.2948], ["Ga", "4i", 0.3413, 0, 0.1855], ["O", "4i", 0.1642, 0, 0.6092], ["O", "4i", 0.1733, 0, 0.0635], ["O", "4i", 0.4963, 0, 0.7562]], "relaxed_in": "r²SCAN", "starting_structure": "a measured one from the Crystallography Open Database"}, "values": {"stable_charges": null, "transition_levels": null}, "ground_state": {"method": "r²SCAN", "program": "our DFT code", "energy_above_hull_meV_per_atom": 0, "magnetic_order": "none"}, "notes_on_the_results": {"notes": ["VASP then relaxed the perfect cell and five of the defect's structures in DD-RSH-CAM, on the same lattice. The perfect cell's atoms moved by up to 0.05 Å, which gained 0.13 eV, and the defect's structures were given the same moves beforehand. The valence-band top is the perfect cell's highest level, moved by r²SCAN's step from its k-point to the true top. The gap of 5.73 eV is DD-RSH-CAM's by our DFT code on r²SCAN's structure, plus the 0.06 eV by which relaxing widened it at the cell's k-point. DD-RSH-CAM's share of exact exchange falls from 100% at short range to 26% at long range, which is the inverse of the crystal's electronic permittivity, and is half way between at 0.3 Å.", "With r²SCAN, VASP also relaxed the states that are stable or nearly so in a larger supercell, of 160 atoms whose images lie 12.2 Å apart, and corrected them likewise. That changed their energies by +0.26 eV at +4, +0.15 eV at +3, +0.11 eV at +2, −0.13 eV at +1 and −0.01 eV at 0. DD-RSH-CAM wasn't run in that cell, and its energies at those charges are given the same changes. A still larger cell might move a level by up to as much again, either way.", "Its levels in DD-RSH-CAM aren't settled, since at a charge of +3 a carrier has a wide orbital, which in so small a cell gains up to 0.5 eV too much by exchange with itself.", "Counting from the valence-band top, the study from r²SCAN's energies, in HSE06's gap of 4.2 eV, has (+4/+3) at 3.80 eV; (+3/0) at 3.82 eV. That puts (+4/+3) 0.37 eV and (+3/0) 0.36 eV below HSE06's conduction-band bottom. Not all of that study's levels are settled.", "These further numbers aren't settled. By DD-RSH-CAM's own states, at +4, +3, +2, +1 and 0, (+4/+3) lies 0.85 eV below the conduction-band bottom, and (+3/0) lies 0.68 eV below the conduction-band bottom. The energy of so spread an electron depends on the cell. At its one k-point, the perfect crystal's lowest empty level lies 0.94 eV above the conduction-band bottom, and the electron gains up to 0.50 eV by exchange with itself.", "This defect has settled charges or levels only in r²SCAN, so no other functional confirms them.", "Across a series of dopants between the atoms in this crystal, r²SCAN, HSE06 and DD-RSH-CAM mostly agree on the trend of the levels that all three give as values. Among 9 dopants, 30 pairs of those levels have the same charges and lie at least 5% of the gap apart in some functional, and all three put 28 of these pairs in the same order. That leaves out any level that one of them doesn't settle, on which they may agree less. On whether a dopant can turn positive, negative, both or neither anywhere in the gap, they agree for 9 of the 9 whose stable charges all three give."]}, "run_times": {"this_property": ["Our DFT code, r²SCAN DFPT permittivity and Born charges with their ground state (10 atoms, 96 k-points, further k-points of its own for the field's response): 20 s on 4 vCPUs (AMD EPYC 9R45).", "Our DFT code, RPA@r²SCAN dielectric matrix at one q-point with its ground state (10 atoms, 6 k-points, 943 empty bands, 150 eV screening cutoff): 6 s on 16 vCPUs (AMD EPYC).", "Our DFT code, DD-RSH-CAM single point (10 atoms, 72 k-points): 25 s on 16 vCPUs (AMD EPYC).", "Our DFT code, DD-RSH-CAM's screened stand-in single point with band energies (10 atoms, 72 k-points, bands at 5 k-points): 52 s on 16 vCPUs (AMD EPYC).", "Our DFT code, r²SCAN single point (10 atoms, 96 k-points): 14 s on 4 vCPUs (Intel Xeon).", "Our DFT code, HSE06 single point with band energies (10 atoms, 72 k-points, bands at 5 k-points): 32 s on 16 vCPUs (Intel Xeon).", "Our DFT code, r²SCAN single point with band energies (10 atoms, 200 k-points, bands at 4 k-points): 5 s on 4 vCPUs (Intel Xeon).", "Our DFT code, r²SCAN DFPT Γ-point phonons, permittivity and Born charges with their ground state (10 atoms, 96 k-points, further k-points of its own for the field's response): 20 s on 16 vCPUs (Intel Xeon).", "pydefect, finite-size charge corrections, 43 runs: 2 to 4 s each on 4 vCPUs (AMD EPYC), summing to 2.1 min.", "Its runs, timed or not, include those on the perfect crystal, and the semilocal search for the defect's structures."]}}